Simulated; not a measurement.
{"formula": "V3(PO4)4", "space_group": "C2/c", "property": "relaxed structure and formation energy", "method": {"name": "r²SCAN+U+rVV10 (U = 1 eV on V)", "program": "dft", "known_error": "On oxides and halides with a U in our tests, it missed measured formation enthalpies by 0.03 eV per atom and volumes by 2% on average. Its competing phases and elements may have used any of our builds. Put on one zero, their energies agreed within 0.13 meV per atom in nine of ten, but about one magnetic run in fifty ended in another state."}, "notes": ["The hull is built from a list of measured and predicted phases of these elements, in the same method. Most of those were relaxed by a learned potential and then loosely by DFT, which in a few left the potential's cell as it was.", "The energies of the metals with a U, and of O₂, F₂ and Cl₂, each have a shift that is fitted to measured formation enthalpies.", "A label such as V1 counts that element's sites, in the structure's order.", "The formation energy is relative to V's fitted energy, black P (measured enthalpies usually start from red P or else from white P, which lies higher) and O₂'s fitted energy.", "In our tests on six oxides and oxyhalides of Ti or V with one d electron, the gap in r²SCAN with a U was 0.1 to 0.7 eV too narrow in three, but about 0.8 too wide in the three whose measured gaps are only 0.1 to 0.2 eV.", "r²SCAN+U+rVV10 can choose the wrong magnetic order, or give one to a crystal that really has none.", "A U can give moments to a compound with one d electron that really has none, as it does the metal SrVO₃, and VO₂, whose ions really pair."], "caution": "Some of these results are doubtful; see the notes after them.", "values": {"formation_energy_eV_per_atom": -2.328, "energy_above_hull_meV_per_atom": 123, "band_gap_eV": 0.59, "gap_is_direct": true, "least_direct_gap_eV": 0.59, "density_g_per_cm3": 2.81, "volume_Å3_per_atom": 13.71, "magnetic_order": "ferromagnetic", "kind_of_order_is_decided_in_this_method": false, "net_moment_μB_per_formula_unit": 3.0, "dimensions_of_bonding": 2, "is_polar": false, "nearest_neighbours_Å": {"P–O": 1.45, "V–O": 1.74}, "neighbours": {"V1": "6 O (2 at 1.79, 2 at 2.04 and 2 at 2.05 Å, the nearest two 180° apart) [VO₆ octahedron, uneven bonds, angles 85 to 95°]", "V2": "6 O at 1.74 to 2.10 Å [VO₆ octahedron, uneven bonds, angles 69 to 109°]", "P1 and P2": "4 O at 1.45 to 1.60 Å", "O1": "1 P at 1.45 Å", "O2, O3 and O4": "1 P at 1.55 to 1.60 Å and 1 V at 1.74 to 1.81 Å (P–O–V 137 to 141°)", "O5 and O6": "1 P at 1.50 Å and 1 V at 1.95 Å (P–O–V 145 to 146°)", "O7 and O8": "1 P at 1.59 Å and 2 V at 2.04 to 2.10 Å"}, "shortest_distances_of_other_pairs_Å": {"V–V": 3.63}, "lowest_mixture_of_other_formulas": [{"formula": "VP2O7", "space_group": "P-1", "share_of_atoms": 0.435, "formation_energy_eV_per_atom": -2.433, "structure_is_from": "Alexandria"}, {"formula": "VO(PO4)", "space_group": "P4/n", "share_of_atoms": 0.304, "formation_energy_eV_per_atom": -2.38, "structure_is_from": "the Materials Project"}, {"formula": "VPO4", "space_group": "Cmcm", "share_of_atoms": 0.261, "formation_energy_eV_per_atom": -2.564, "structure_is_from": "the Materials Project"}], "energy_above_that_mixture_meV_per_atom": 123}, "structure": {"cell": {"a": 18.607, "b": 6.321, "c": 10.733, "beta": 92.39}, "sites": [["V", "4c", 0.25, 0.25, 0], ["V", "8f", 0.1492, -0.0035, 0.2404], ["P", "8f", 0.0813, 0.1623, 0.9861], ["P", "8f", 0.2008, 0.5042, 0.7493], ["O", "8f", 0.0144, 0.2794, 0.9873], ["O", "8f", 0.0947, 0.0157, 0.1053], ["O", "8f", 0.0928, -0.0133, 0.3741], ["O", "8f", 0.1549, 0.2933, 0.9936], ["O", "8f", 0.155, 0.3109, 0.7271], ["O", "8f", 0.1561, 0.3011, 0.2674], ["O", "8f", 0.2424, 0.0304, 0.138], ["O", "8f", 0.2425, 0.0364, 0.8558]], "relaxed_in": "r²SCAN+U+rVV10 (U = 1 eV on V)", "before_relaxation": {"source": "a calculated one from the Materials Project", "space_group": "C2/c", "cell": {"a": 19.093, "b": 6.421, "c": 10.919, "beta": 92.13}, "sites": [["V", "4c", 0.25, 0.25, 0], ["V", "8f", 0.1508, 0.0171, 0.2482], ["P", "8f", 0.0835, 0.1618, 0.9882], ["P", "8f", 0.2014, 0.4857, 0.7475], ["O", "8f", 0.0179, 0.2785, 0.9736], ["O", "8f", 0.0929, 0.0402, 0.1148], ["O", "8f", 0.0984, 0.0044, 0.3866], ["O", "8f", 0.1559, 0.2924, 0.9919], ["O", "8f", 0.1569, 0.2922, 0.728], ["O", "8f", 0.157, 0.3232, 0.2694], ["O", "8f", 0.2411, 0.0461, 0.1431], ["O", "8f", 0.2439, 0.0217, 0.8586]]}}, "notes_on_the_results": {"notes": ["DFT reaches this structure both by itself and after a learned potential has taken the relaxation's first steps. No distortion of lower symmetry was looked for, except any that an order of spins or orbitals brings, so the crystal may be unstable against one.", "Through its 6 O, V1 shares corners with 4 V (V–O–V 122 to 123°) and 6 P. Through its 6 O, V2 shares an edge with 1 P, and corners with 2 V (V–O–V 122 to 123°) and 4 P. Through its 4 O, P1 shares corners with 3 V. Through its 4 O, P2 shares an edge with 1 V, and corners with 4 V.", "The strongest bonds, judged by their lengths, form layers, and the shortest contact between those is O–O at 2.85 Å.", "Another structure of this formula, one from the Materials Project in space group P2_1/c, lies 93 meV per atom below the crystal. That structure has a formation energy of −2.421 eV per atom and 12.2 Å³ per atom, and is listed with 46 atoms in its primitive cell. On its own mesh of k-points, that structure's gap is 0.9 eV in r²SCAN+U+rVV10 (a full calculation may find another magnetic order, and a gap that differs by about 1 eV).", "The magnetic order is undecided, since the lowest states are too close to rank with confidence.", "Occupations of the d shells' natural orbitals, out of 1 for each spin, with U = 1 eV on V: V1, majority 0.99, 0.35, 0.30, 0.24, 0.22 and minority 0.31, 0.23, 0.19, 0.16, 0.08; V2, majority 0.98, 0.32, 0.30, 0.24, 0.22 and minority 0.28, 0.26, 0.20, 0.17, 0.11.", "The electrons with a U may settle in several states, and this is the lowest that a search found in this cell.", "The band gap is direct, at Γ. Both edges of the gap belong to the majority spin."]}, "run_times": {"relaxation_and_ground_state": ["The learned potential PET-OMat, first guess at the structure, which DFT may not use (46 atoms): 15 s on 4 vCPUs (AMD EPYC).", "r²SCAN+U+rVV10 single point, 30 runs: from 20 s (46 atoms, 32 k-points, spin-polarised, light settings) to 2.3 min (46 atoms, 80 k-points, spin-polarised) on 16 vCPUs, summing to 24 min.", "r²SCAN+U+rVV10 search for the lowest filling of the orbitals, 3 runs (46 atoms, 9 k-points, spin-polarised, light settings): 35 s to 4.1 min each on 16 vCPUs (Intel Xeon), summing to 8.7 min.", "r²SCAN+U+rVV10 relaxation, 6 runs (spin-polarised): from 31 s (46 atoms, 36 k-points, 2 steps) to 7.6 min (46 atoms, 60 k-points, 5 steps) on 16 vCPUs, summing to 14 min.", "r²SCAN+U+rVV10 single point with band energies, 2 runs (46 atoms, 60 k-points, spin-polarised): 74 s (bands at 5 k-points) and 2.6 min (bands at 85 k-points) on 16 vCPUs (Intel Xeon).", "Together these used 14 vCPU-hours."]}}